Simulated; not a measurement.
{"formula": "Mg14GaAl", "space_group": "Amm2", "property": "orbital make-up of the electronic states", "method": {"name": "r²SCAN, with Löwdin's projections of the states", "program": "our DFT code", "known_error": "In our tests on 61 crystals, our DFT code and VASP agreed within 0.05 eV on a centre and 1 point on a share nine times in ten, but another choice of orbitals often changes a share by 10 to 60% of itself, and typically moves a centre by 0.1 eV, or by 0.3 for an early metal's d and 0.7 for a metal's p."}, "notes": ["Our DFT code projects the states on free atoms' orbitals, made orthogonal by Löwdin's method, and our own script averages over energy, so counts and shares are approximate.", "A shell's centre is the mean energy of the middle 80% of its filled states, over all its element's atoms, and its marks are the means around their 10% and 90% points. Its count includes its share of the bonds, so a formally empty shell has one too.", "Energies are from the Fermi level, and states are counted down to −17 eV. A shell may have gaps between its marks, so its centre is a mean and needn't be a level. Weight in a distant band can pull a mark far out, and the centre too.", "Densities of states are of both spins, and are converged to about 5%, except beside narrow peaks and in dips. Those at the Fermi level are averaged over about 0.1 eV, so beside a steep edge they take in its tail."], "caution": "Some of these results are doubtful; see the notes after them.", "structure": {"cell": {"a": 10.11, "b": 6.315, "c": 10.804}, "sites": [["Mg", "2a", 0, 0, 0], ["Mg", "2a", 0, 0, 0.4997], ["Mg", "4c", 0.2531, 0, 0.168], ["Mg", "4c", 0.2525, 0, 0.6677], ["Mg", "4d", 0, 0.2499, 0.252], ["Mg", "4e", 0.5, 0.2497, 0.7476], ["Mg", "8f", 0.2616, 0.2494, 0.9207], ["Ga", "2b", 0.5, 0, 0.0032], ["Al", "2b", 0.5, 0, 0.5029]], "relaxed_in": "r²SCAN", "starting_structure": "a calculated one from the Alexandria database"}, "values": {"filled_shells": {"Ga 4s": {"electrons_per_atom": 1.7, "centre_eV": -5.95, "lower_mark_eV": -8.2, "upper_mark_eV": -1.8}, "Ga 4p": {"electrons_per_atom": 3.3, "centre_eV": -2.79, "lower_mark_eV": -5.7, "upper_mark_eV": -0.7}, "Al 3p": {"electrons_per_atom": 3.2, "centre_eV": -2.79, "lower_mark_eV": -5.9, "upper_mark_eV": -0.7}}, "states_at_the_fermi_level_per_eV_per_atom": 0.39, "mean_states_per_eV_per_atom_in_ranges_from_the_fermi_level": {"−1.5 to 0 eV": 0.36, "−0.3 to 0 eV": 0.36, "0 to 0.3 eV": 0.39, "0 to 1.5 eV": 0.42}, "shares_at_the_fermi_level_percent": {"Ga 4p": 7, "Al 3p": 7, "Ga 4s": 2, "the rest": 84}, "states_at_the_fermi_level_per_eV_per_atom_of_its_element": {"Ga 4s": 0.096, "Ga 4p": 0.44, "Al 3p": 0.43}}, "ground_state": {"method": "r²SCAN", "program": "our DFT code", "energy_above_hull_meV_per_atom": 34, "magnetic_order": "none"}, "notes_on_the_results": {"notes": ["Within 1.5 eV of the Fermi level the density of states, per eV and atom and averaged over about 0.1 eV, is highest (0.47) at +0.85 eV. Within 1.5 eV of the Fermi level it is lowest (0.31) at −0.70 eV.", "The rest of the states lies in shells that aren't named, such as most elements' outer s, or in no orbital, as between the atoms. At the Fermi level it is so large that the named shells are a poor description. Most metals' empty p shells aren't projected on, so their neighbours' counts and shares take in part of that weight."]}, "run_times": {"this_property": ["Our DFT code, r²SCAN single point with density of states (16 atoms, 196 k-points, 1,008-point k-mesh for the density of states): 38 s on 16 vCPUs (AMD EPYC)."]}}